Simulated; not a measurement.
{"formula": "CoRu3", "space_group": "P6_3/mmc", "property": "relaxed structure and formation energy", "method": {"name": "r²SCAN", "program": "dft", "known_error": "On magnetic metals in our tests, it missed measured formation enthalpies by 0.08 eV per atom and volumes by 2% on average. Its competing phases and elements may have used one too. Put on one zero, their energies agreed within 0.13 meV per atom in nine of ten, but about one magnetic run in fifty ended in another state."}, "notes": ["A learned potential took the relaxation's first steps, and DFT finished it. No distortion of lower symmetry was looked for, except any that an order of spins or orbitals brings, so the crystal may be unstable against one.", "The hull is built from a list of measured and predicted phases of these elements, in the same method. Most of those were relaxed by a learned potential and then loosely by DFT, which in a few left the potential's cell as it was.", "In our tests the cohesive energies of 22 transition metals missed by 0.4 eV per atom on average, and a compound carries its elements' errors in proportion.", "The states at the Fermi level are averaged over about 0.1 eV.", "The formation energy is relative to ferromagnetic fcc Co (lower in r²SCAN than its usual form) and hcp Ru.", "r²SCAN puts the magnetic metals Cr, Fe and Co too low in energy beside many of their compounds, so one that has been made can seem unstable, most of all where that element is among its competing phases. In our tests, the formation energies of CoSb, Co₂P, Zr₂Co, HfCo₂, FeGe, FeSi and Cr₃Si lay about 0.1 to 0.2 eV per atom above measured ones, but those of Pt's alloys with Cr or Fe (CrPt₃, FePt, FePt₃ and Fe₃Pt) lay about as far below.", "r²SCAN can give a metal moments that are too large, or that the real one lacks, and can choose the wrong order."], "values": {"formation_energy_eV_per_atom": 0.128, "energy_above_hull_meV_per_atom": 128, "cohesive_energy_eV_per_atom": 5.78, "band_gap_eV": 0.0, "states_at_fermi_level_per_eV_per_atom": 0.99, "unenhanced_sommerfeld_coefficient_mJ_per_K2_per_mol_of_atoms": 2.34, "density_g_per_cm3": 11.77, "volume_Å3_per_atom": 12.77, "magnetic_order": "antiferromagnetic", "kind_of_order_is_decided_in_this_method": true, "net_moment_μB_per_formula_unit": 0.0, "dimensions_of_bonding": 3, "is_polar": false, "nearest_neighbours_Å": {"Co–Ru": 2.57}, "neighbours": {"Co": "12 Ru (6 at 2.57 and 6 at 2.65 Å) [anticuboctahedron]", "Ru": "4 Co (2 at 2.57 and 2 at 2.65 Å) and 8 Ru (2 at 2.59, 4 at 2.61 and 2 at 2.72 Å) [anticuboctahedron]"}, "shortest_distances_of_other_pairs_Å": {"Co–Co": 3.71}, "lowest_mixture_of_other_formulas": [{"formula": "Ru", "share_of_atoms": 0.75}, {"formula": "Co", "share_of_atoms": 0.25}], "energy_above_that_mixture_meV_per_atom": 128}, "structure": {"cell": {"a": 5.31, "c": 4.185}, "sites": [["Co", "2c", "1/3", "2/3", 0.25], ["Ru", "6h", 0.8295, 0.659, 0.25]], "relaxed_in": "r²SCAN", "before_relaxation": {"source": "a calculated one from the Open Quantum Materials Database", "space_group": "P6_3/mmc", "cell": {"a": 5.332, "c": 4.214}, "sites": [["Co", "2c", "1/3", "2/3", 0.25], ["Ru", "6h", 0.8296, 0.6592, 0.25]]}}, "notes_on_the_results": {"notes": ["Learned potentials relaxed some other structures of this formula and put them higher, and DFT didn't calculate them. The nearest is in space group P4/mmm, and is estimated to lie about 85 meV per atom higher.", "The relaxed crystal is itself among the listed phases, one built by analogy with a form of Tc₃Co."]}, "run_times": {"relaxation_and_ground_state": ["The learned potential PET-OMat, first guess at the structure, which DFT may not use (8 atoms): 12 s on 4 vCPUs (AMD EPYC).", "r²SCAN single point, 8 runs (8 atoms): from 8 s (640 k-points, light settings) to 37 s (1,200 k-points, spin-polarised) on 4 vCPUs (AMD EPYC), summing to 2.5 min.", "r²SCAN single point, 6 runs (spin-polarised): from 12 s (16 atoms, 320 k-points, light settings) to 47 s (32 atoms, 160 k-points, light settings) on 16 vCPUs (AMD EPYC), summing to 2.2 min.", "r²SCAN relaxation, 6 runs (spin-polarised): from 9 s (8 atoms, 441 k-points, 6 steps) to 17 s (8 atoms, 1,200 k-points, 4 steps) on 16 vCPUs (AMD EPYC), summing to 75 s.", "r²SCAN single point with band energies (16 atoms, 432 k-points, bands at 210 k-points, spin-polarised): 37 s on 16 vCPUs (AMD EPYC).", "Together these used 76 vCPU-minutes."]}}